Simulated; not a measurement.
{"formula": "Na6CeO5", "space_group": "I4mm", "property": "lattice thermal conductivity", "of": {"temperature_K": 300}, "method": {"name": "the phonons' Boltzmann equation with three-phonon, four-phonon and isotope scattering, and wave-like tunnelling between branches, on forces from r²SCAN", "program": "The DFT code, phono3py 4.13 and FourPhonon 1.3, with our own scripts for the force constants", "known_error": "In our test of r²SCAN near 300 K on 7 crystals with such strongly damped phonons, it was typically a factor of 1.4 from the measured value, and mostly too low."}, "notes": ["The crystal is taken as perfectly ordered, and any mixing of its elements on one kind of site, as in a solid solution, would usually lower the conductivity, and greatly if their masses differ widely.", "The conductivity is a mean over directions, for the perfect lattice as it is at 0 K, whether or not that survives to this temperature.", "The force constants were fitted to the forces in 118 randomly displaced supercells, with Born charges found by perturbation theory with r²SCAN.", "The strongest bonds set the cubic forces' share, which says little of a loosely held atom.", "The carriers' medians are weighted by the heat that each mode carries, and that of the free path needn't be the product of the other two. These medians follow whichever modes still carry the heat, so more scattering can raise them.", "Branches are counted from the lowest at each wavevector.", "The phonons' mesh has 882 wavevectors, and a listed mode's share of the heat is that of all its equivalent wavevectors together. The modes nearest Γ also stand for the longer waves that the mesh misses, so their shares, and those of the lowest frequencies, depend on the mesh.", "Tunnelling between branches is in the conductivity, and is left out of the shares of the heat and of the medians.", "An element's sites are numbered in the order in which the structure lists them.", "Wavevectors q are in the reciprocal axes of the conventional cell.", "The remaining notes are on the crystal's structure and ground state.", "The gap in r²SCAN is typically 20 to 30% too narrow, by our tests."], "caution": "Some of these results are doubtful; see the notes after them.", "structure": {"cell": {"a": 7.877, "c": 5.467}, "sites": [["Na", "4b", 0, 0.5, 0], ["Na", "8c", 0.198, 0.198, 0.0981], ["Ce", "2a", 0, 0, 0.6581], ["O", "2a", 0, 0, 0.253], ["O", "8d", 0.2731, 0, 0.7565]], "relaxed_in": "r²SCAN", "starting_structure": "a calculated one, made by putting other elements into a structure from the Materials Project or the Crystallography Open Database and relaxing it with the learned potential PET-OMat"}, "values": {"conductivity_W_per_m_K": 2.3, "conductivity_by_axis_W_per_m_K": {"a": 2.3, "b": 2.3, "c": 2.5}, "isotopically_pure_conductivity_W_per_m_K": 2.3, "conductivity_in_100_nm_grains_W_per_m_K": 2.0, "conductivity_by_axis_within_one_100_nm_grain_W_per_m_K": {"a": 1.9, "b": 1.9, "c": 2.1}, "frequency_below_which_heat_is_carried_in_100_nm_grains_cm-1": {"50%": 70, "90%": 284}, "percent_of_heat_by_the_lowest_three_branches_in_100_nm_grains": 69, "lattice_thermal_diffusivity_mm2_per_s": 0.91, "isochoric_heat_capacity_MJ_per_m3_K": 2.56, "heat_carriers": {"median_free_path_nm": 13, "median_speed_km_per_s": 2.9, "median_lifetime_ps": 3.7, "percent_of_heat_capacity_that_carries_half_the_heat": 0.73}, "frequency_below_which_heat_is_carried_cm-1": {"50%": 60, "90%": 263}, "percent_of_heat_by_frequency_cm-1": {"0 to 50": 42, "50 to 100": 33, "100 to 150": 6, "150 to 200": 4, "200 to 250": 4, "250 to 300": 4, "300 to 350": 2, "350 to 400": 0, "400 to 450": 2, "over 450": 3}, "percent_of_heat_by_branch": {"1": 25, "2": 24, "3": 26, "4": 2, "5": 1, "6": 1, "7 to 36": 21}, "modes_that_carry_the_most_heat": [{"branch": 3, "at": "q = (1/7, 0, 0)", "equivalent_wavevectors": 4, "frequency_cm-1": 34, "speed_km_per_s": 5.6, "lifetime_ps": 14, "percent_of_heat": 4.6}, {"branch": 2, "at": "q = (1/7, 0, 0)", "equivalent_wavevectors": 4, "frequency_cm-1": 22, "speed_km_per_s": 3.7, "lifetime_ps": 29, "percent_of_heat": 4.3}, {"branch": 1, "at": "q = (1/7, 0, 1/9)", "equivalent_wavevectors": 8, "frequency_cm-1": 25, "speed_km_per_s": 2.8, "lifetime_ps": 23, "percent_of_heat": 3.5}, {"branch": 3, "at": "q = (1/7, 0, 1/9)", "equivalent_wavevectors": 8, "frequency_cm-1": 49, "speed_km_per_s": 5.3, "lifetime_ps": 5.9, "percent_of_heat": 3.3}, {"branch": 2, "at": "q = (1/7, 0, 1/9)", "equivalent_wavevectors": 8, "frequency_cm-1": 30, "speed_km_per_s": 3.3, "lifetime_ps": 12, "percent_of_heat": 2.7}, {"branch": 1, "at": "q = (1/7, 0, 0)", "equivalent_wavevectors": 4, "frequency_cm-1": 19, "speed_km_per_s": 3.1, "lifetime_ps": 25, "percent_of_heat": 2.6}, {"branch": 3, "at": "q = (1/7, 1/7, 1/9)", "equivalent_wavevectors": 8, "frequency_cm-1": 62, "speed_km_per_s": 5.4, "lifetime_ps": 4.6, "percent_of_heat": 2.4}, {"branch": 3, "at": "q = (1/7, 1/7, 0)", "equivalent_wavevectors": 4, "frequency_cm-1": 52, "speed_km_per_s": 5.8, "lifetime_ps": 7.4, "percent_of_heat": 2.4}], "heat_capacity_weighted_anharmonic_linewidth_percent_of_frequency": 6.5, "cubic_forces_at_classical_thermal_displacements_percent_of_harmonic": 19, "four_phonon_percent_of_heat_carrying_phonons_scattering": 12, "tunnelling_percent_of_conductivity": 24}, "ground_state": {"method": "r²SCAN", "program": "dft", "energy_above_hull_meV_per_atom": 5, "magnetic_order": "none"}, "notes_on_the_results": {"notes": ["The conductivity would be 12% higher without four-phonon scattering, and unchanged in the relaxation-time approximation.", "Our own correction for the longest sound waves, which phono3py's mesh samples poorly, gives 10% of the conductivity.", "The grains' walls are taken to scatter every phonon. The conductivity in grains includes 0.56 W/(m K) of tunnelling, which was calculated again with the walls' scattering added to the modes' widths. The values by axis within one grain include tunnelling.", "Tunnelling isn't calculated again for the mean values without four-phonon scattering and with one isotope of each element, but is held at 0.56 W/(m K).", "By the fitted force constants, the lowest optical mode at Γ is 86 cm⁻¹, moving the atoms mostly perpendicular to c, with 99% of its kinetic energy on O (99% on O2); and the lowest mode of the waves that double the cell, at q = (1/2, 0, 1/2), is 70 cm⁻¹, with 70% of its kinetic energy on Ce, 15% on Na (12% on Na2) and 14% on O. A mode can be low because its atoms are heavy, so these shares needn't show which atom is held most loosely.", "At 300 K its phonons are strongly damped. Heat then also shifts their frequencies, which is left out, and can change the value by a third or more.", "A separate calculation of its harmonic spectrum, by frozen waves, found no imaginary mode at its own wavevectors."]}, "run_times": {"this_property": ["Drawing of randomly displaced supercells: 2 s on 4 vCPUs (AMD EPYC).", "r²SCAN single point, 92 runs: from 5 s (36 atoms, 4 k-points) to 16 s (48 atoms, 2×2×2 k-mesh) on 4 vCPUs (AMD EPYC), summing to 15 min.", "r²SCAN single point, 30 runs (60 atoms): from 5 s to 13 s (both of those: 6 k-points) on 16 vCPUs, summing to 3.7 min.", "r²SCAN DFPT permittivity and Born charges with their ground state (12 atoms, 96 k-points, 384-point k-mesh for the field's response in a reduced basis, 640-point k-mesh for the sum of the electric susceptibility): 58 s on 16 vCPUs (AMD EPYC).", "phono3py and FourPhonon, phonon Boltzmann transport with three-phonon scattering and randomly sampled four-phonon processes, after a fit of force constants to given forces (12 atoms, 882 three-phonon q-points): 5.3 min on 16 vCPUs (AMD EPYC).", "Together these used 3.6 vCPU-hours."]}}